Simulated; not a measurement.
{"formula": "SnGe3Te4", "space_group": "R3m", "property": "refractive index and optical absorption", "method": {"name": "r²SCAN+rVV10 by independent particles, moved to HSE06's gap, without excitons, local fields, phonons or spin–orbit coupling", "program": "dft"}, "notes": ["Coordinates of k are in the reciprocal axes of the conventional cell.", "The remaining notes are on the crystal's structure and ground state.", "The ground state's two gaps alone don't show whether spin–orbit coupling has inverted the bands."], "caution": "Some of these results are doubtful; see the notes after them.", "structure": {"cell": {"a": 8.494, "c": 11.069}, "sites": [["Sn", "3a", 0, 0, 0], ["Ge", "9b", 0.1666, 0.8334, 0.315], ["Te", "3a", 0, 0, 0.5189], ["Te", "9b", 0.1694, 0.8306, 0.8517]], "relaxed_in": "r²SCAN+rVV10", "starting_structure": "an ordered model of a disordered alloy, made by putting other elements into a structure from the Materials Project or the Crystallography Open Database and relaxing it with the learned potential PET-OMat"}, "values": {"refractive_index_at_589_nm": null, "onset_of_direct_absorption_at_1_per_μm_eV": null}, "ground_state": {"method": "r²SCAN+rVV10", "program": "dft", "energy_above_hull_meV_per_atom": 38, "magnetic_order": "none"}, "notes_on_the_results": {"notes": ["The unshifted direct gap is under 0.15 eV. The dipoles grow as one over that gap, and a shift doesn't shrink them, so the absorption near the edge can be far too high. So none of the figures in these notes is given as a value.", "Optical spectrum by independent particles, in the DFT code with r²SCAN+rVV10, without excitons, local fields, phonons or spin–orbit coupling. Every transition is moved up by 0.13 eV, which makes the least direct gap 0.22 eV, as in HSE06. That is also its band gap.", "The transition across r²SCAN+rVV10's least direct gap, at the zone-boundary point k = (0, 0, 1.5), is weak: its Kane energy 2|p|²/m is 0.01 eV, as a mean over polarisations (0.02 across c and 0.00 along c). That is summed over the 2 transitions within about 0.03 eV of the lowest. The first one at that point whose mean Kane energy is 1 eV or more lies 0.22 eV higher.", "Averaged over polarisations, absorption reaches 1 per μm (10⁴ cm⁻¹) at 0.56 eV, which is 0.33 eV above the band gap of 0.22 eV, and 10 per μm at 1.05 eV. At 589 nm (2.10 eV) it is 102 per μm. Direct absorption that is under 1 per μm, but can still matter in a thick piece, begins at the least direct gap of 0.22 eV.", "Some polarisation reaches 1 per μm at 0.53 eV, and at 0.65 eV all of them do, a spread of 0.12 eV. By axis, it is first reached at 0.65 eV across c and 0.53 eV along c.", "Up to 7 eV, the mean ε₂ has peaks of 50 at 2.0 eV and 6.2 at 5.9 eV.", "With the ions held, the mean permittivity is 34.03 in the static limit, for a long-wave index of 5.83 and a birefringence of 0.383. At 589 nm the mean refractive index is 5.19 (5.00 across c and 5.65 along c), with a birefringence of 0.653. That photon's energy lies above the direct gap, so the index there is the real part of a complex one, and can change fast with the wavelength. The mean index doesn't rise from 656 nm to 486, where it is 6.07 and 3.49, so it has no Abbe number.", "Sunlight (AM1.5G) offers 69.0 mA/cm² above the band gap of 0.22 eV, of which a film 500 nm thick on a mirror, with no reflection at its front, absorbs 64.2. With only the radiative loss of a perfect absorber with that gap, the film's efficiency would be 1.9%.", "The shift exceeds the gap that it corrects, so the strength of the absorption near the edge is uncertain. If p, d or f levels of Te form a band edge, spin–orbit coupling mixes them, which can brighten a weak or forbidden transition, though not one that parity forbids, and can shrink the spread between polarisations.", "The remaining notes are on the crystal's structure and ground state.", "In r²SCAN+rVV10, a gap as narrow as this crystal's is often half the real one, or less."], "on_the_method": {"known_error": "Our tests don't cover a spectrum that fails its checks."}}, "run_times": {"this_property": ["HSE06 single point with band energies, 3 runs (8 atoms, 80 k-points, bands at 3 k-points): 27 to 38 s each on 16 vCPUs (AMD EPYC), summing to 97 s.", "r²SCAN+rVV10 single point with independent-particle optics, 2 runs (8 atoms, 175 k-points): 39 s (1 k-point for the optics, 11 empty bands) and 6.9 min (42 empty bands) on 4 vCPUs (Intel Xeon).", "Together these used 56 vCPU-minutes."]}}